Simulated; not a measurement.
{"formula": "VCrB2", "space_group": "Amm2", "property": "optical response and colour of a metal", "method": {"name": "r²SCAN", "program": "dft", "known_error": "In our tests on 21 metals, its reflectance near 633 nm missed the measured one by 4 percentage points in the median, but by 19 to 28 in copper, TiN and AuAl₂, and in an earlier test by 38 in VN."}, "notes": ["The spectrum is that of independent particles, without local fields or spin–orbit coupling. The free electrons' damping isn't calculated, but taken as 0.1 eV. The transitions between bands are smeared by 0.1 eV, and their lifetimes, which would smooth peaks and dips, are left out.", "A reflectance is a flat surface's at normal incidence, and the colour is that of its mirror reflection in daylight. They and ε are means over polarisations. The film is free-standing and has that mean ε, and the sunlight is AM1.5G. The sphere is far smaller than the wavelength, and a value for a range is a mean over photon energy. The dip is the lowest clear local minimum from 390 to 750 nm, and its place is only rough.", "The lowest plasmon is taken as the first energy at which ε₁ rises through zero with an ε₂ under 2, or under 5 if that zero is sharp.", "The remaining notes are on the crystal's structure and ground state.", "r²SCAN puts the magnetic metals Cr, Fe and Co too low in energy beside many of their compounds, so one that has been made can seem unstable, most of all where that element is among its competing phases."], "structure": {"cell": {"a": 2.926, "b": 2.971, "c": 7.891}, "sites": [["V", "2a", 0, 0, 0], ["Cr", "2b", 0.5, 0, 0.2938], ["B", "2a", 0, 0, 0.7118], ["B", "2b", 0.5, 0, 0.5847]], "relaxed_in": "r²SCAN", "starting_structure": "a calculated one from the Materials Project"}, "values": {"unscreened_plasma_energy_of_free_electrons_eV": 4.99, "least_unscreened_plasma_energy_over_polarisations_eV": 4.25, "polarisation_of_plasmon_and_onset": "along c", "lowest_plasmon_eV": null, "interband_onset_eV": null, "reflectance_percent": {"450 nm": 45, "550 nm": 51, "633 nm": 56, "650 nm": 57}, "permittivity_at_633_nm": {"ε1": -0.21, "ε2": 21}, "dip_in_reflectance": {"wavelength_nm": 460, "reflectance_percent": 44}, "interband_ε2": {"0.5 eV": 50, "0.75 eV": 37, "1 eV": 33, "1.25 eV": 31, "1.5 eV": 30, "2 eV": 20, "3 eV": 16, "5 eV": 11}, "plasmonic_quality_−ε1/ε2_at_633_nm": 0.01, "colour_CIELAB": {"L*": 77, "a*": 3, "b*": 6, "C*": 7}, "sunlight_absorbed_by_an_opaque_piece_percent": 42, "daylight_through_a_10_nm_film_percent": 25, "width_of_hyperbolic_range_eV": 0.0, "absorption_of_a_small_sphere_in_water_um2_per_um3": {"400 to 700 nm": 14, "700 to 1350 nm": 4.8}, "mean_interband_ε2_from_800_to_2500_nm": 35}, "ground_state": {"method": "r²SCAN", "program": "dft", "energy_above_hull_meV_per_atom": 1, "magnetic_order": "none"}, "notes_on_the_results": {"notes": ["The free electrons' plasma energy is 4.99 eV (5.3 along a, 4.2 along b and 5.4 along c). The plasmon is given for light polarised along c, where the crystal conducts best. That polarisation's ε₁ first rises through zero at 1.35 eV, but with an ε₂ of 20 that is too damped to count as a plasmon. That polarisation has no plasmon up to 24 eV.", "For light polarised along c, the ε₂ of the transitions between bands is already over 1 at 0.3 eV, the lowest energy that is looked at, so no onset is given.", "At 633 nm, by axis, ε is −5.9 + 14i along a, 1.4 + 24i along b and 3.9 + 25i along c. Depending on the polarisation, it reflects 58% along a, 56% along b and 55% along c, a contrast of 3 points.", "The absorption of a small sphere of it in water has no strong, clear peak between 0.5 and 5 eV, but rises to 51 μm² per μm³ by 5 eV. The sphere's plasmon needs ε₁ near −3.5 and a small ε₂.", "From 0.89 eV to 2.82 eV, ε₁ is negative for one polarisation and positive for another, and that is the widest of several such stretches. But to count as hyperbolic it has to be larger in size than ε₂ in both, and no such range is 0.05 eV wide. Within that stretch it comes nearest at 1.08 eV, where ε is −7.8 + 44i along a, 13 + 37i along b and −12 + 28i along c."]}, "run_times": {"this_property": ["r²SCAN single point with independent-particle optics (4 atoms, 1,760 k-points, 880-point k-mesh for the optics, 41 bands, k·p interpolation between the k-points): 38 s on 4 vCPUs (AMD EPYC)."]}}